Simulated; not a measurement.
{"formula": "BaLaAgTe2S", "space_group": "Cmcm", "property": "surface energy and band edges", "of": {"face": "(1 0 0)", "termination": "BaLaAgTe2S, with BaLaAgTe2S at 2.26 Å beneath it as cut"}, "method": {"name": "r²SCAN+rVV10 on a slab, with HSE06 for the band edges that are marked so", "program": "dft", "known_error": "In our tests on ten faces, ionisation energies were on average 0.4 eV off in HSE06 and 0.8 in r²SCAN, and up to 1.1 and 1.7 too low (MgO), and seven faces' affinities 0.3 and 0.4 eV off on average, and up to 0.9 and 1.2; the surface energy is untested."}, "notes": ["The band edges are the crystal's own, and leave out the face's states in the gap.", "The cut breaks 4.9 Ba–Te (3.60 Å), 4.9 La–Te (3.22 Å), 2.4 Ag–S (2.64 Å) and 2.4 Ba–S (3.24 Å) bonds per nm², besides 4.9 Ag–La (3.58 Å) contacts, for the two new faces together.", "The slab is bare and stoichiometric. A learned potential (PET-OMat) chose its cut and starting positions, from which r²SCAN+rVV10 relaxed it, with its middle held. A reconstruction may have been missed.", "The remaining notes are on the crystal's structure and ground state.", "r²SCAN+rVV10 puts Cu's and Ag's filled d levels too high, so such a compound's gap is typically 0.6 to 1.1 eV too narrow, and can close.", "With spin–orbit coupling a gap in r²SCAN+rVV10 is usually too narrow, so it needn't be nearer the real one than the gap without."], "values": {"surface_energy_J_per_m2": 0.79, "ionisation_energy_eV": 4.64, "electron_affinity_eV": 3.32, "ionisation_energy_hse06_eV": 4.82, "electron_affinity_hse06_eV": 3.19, "gap_at_face_eV": 1.07, "filled_surface_states_above_valence_top_eV": 0.25, "tensile_surface_stress_averaged_over_directions_N_per_m": 0.2, "outer_atoms_move_out_from_slab_middle_A": {"S": 0.0, "Ba": -0.23, "Te": 0.08, "Ag": -0.43, "La": -0.23}}, "structure": {"cell": {"a": 4.518, "b": 14.862, "c": 11.006}, "sites": [["Ag", "4c", 0, 0.4775, 0.25], ["Ba", "4c", 0, 0.7263, 0.25], ["La", "4a", 0, 0, 0], ["Te", "8f", 0, 0.3527, 0.0604], ["S", "4c", 0, 0.07, 0.25]], "relaxed_in": "r²SCAN+rVV10", "starting_structure": "a calculated one from the Open Quantum Materials Database", "slab": {"atoms": 96, "thickness_A": 18.1, "surface_cell": {"a": 11.01, "b": 14.86, "gamma": 90.0}}}, "ground_state": {"method": "r²SCAN+rVV10", "program": "dft", "energy_above_hull_meV_per_atom": 20, "magnetic_order": "none"}, "notes_on_the_results": {"notes": ["The values leave out spin–orbit coupling, which takes the crystal's gap from 1.32 to 1.16 eV, and can move both band edges."]}, "run_times": {"this_property": ["The learned potential PET-OMat, first guess at the structure, which DFT may not use (12 atoms): 9 s on 4 vCPUs (AMD EPYC).", "The learned potential PET-OMat, screening and relaxations of candidate slabs, 3 runs (at most 128 atoms): from 44 s (1 face) to 5.6 min (14 faces) on 16 vCPUs (AMD EPYC), summing to 7.2 min.", "r²SCAN+rVV10 relaxation in a fixed cell, 6 runs (4 k-points, cell with vacuum): from 32 s (36 atoms, 5 steps) to 2.4 min (96 atoms, 5 steps) on 16 vCPUs (Intel Xeon), summing to 10 min.", "r²SCAN+rVV10 single point, 9 runs (cell with vacuum): from 18 s (36 atoms, 3 k-points) to 84 s (96 atoms, 4 k-points) on 16 vCPUs (Intel Xeon), summing to 7.5 min.", "r²SCAN+rVV10 single point, 3 runs (12 atoms): from 20 s (32 k-points) to 32 s (44 k-points) on 4 vCPUs (Intel Xeon), summing to 83 s.", "r²SCAN+rVV10 single point with band energies, 3 runs (cell with vacuum): from 2.3 min (60 atoms, 10 k-points, bands at 13 k-points) to 6.5 min (96 atoms, 4 k-points, bands at 12 k-points) on 16 vCPUs (Intel Xeon), summing to 11 min.", "r²SCAN+rVV10 single point with band energies, 2 runs (12 atoms, bands at 1 k-point): 17 s (24 k-points) and 21 s (48 k-points) on 4 vCPUs (Intel Xeon).", "HSE06 single point with band energies (12 atoms, 48 k-points, bands at 2 k-points): 51 s on 16 vCPUs (AMD EPYC).", "HSE06 single point, 3 runs (cell with vacuum): from 91 s (36 atoms, 3 k-points) to 5.0 min (60 atoms, 2 k-points) on 16 vCPUs (Intel Xeon), summing to 11 min.", "Together these used 13 vCPU-hours.", "These runs were for 3 cuts of its faces together."]}}